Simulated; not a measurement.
{"series": "N atoms in place of O in amorphous In–Ga–Zn oxides with In:Zn = 1:2", "what_changes": "Ga's share of the cations, and the rate of cooling where the members' names differ in it", "about": "These values are gathered from the members' own records, and the series may have further members that aren't given here. A pair of members is compared in the methods that have both. The methods disagree on it if two put it in opposite orders, each by more than any stated margin, and it's otherwise too close to tell if one is within that margin. Signs are counted likewise. A percentage is null where the mean size is within the margin. Agreement between methods doesn't show that they're right.", "quantities": [{"quantity": "the mean over sites of the level (+1/−1) from the conduction edge, in eV", "methods_and_checks": ["Plane-wave PAW DFT in our DFT code, in periodic amorphous cells of about 72 metal atoms that a learned potential quenched and r²SCAN relaxed. r²SCAN found the structures, and the hybrids are single points there. DD-PBE0 has 1/ε∞ of exact exchange, and HISS is a double range-separated hybrid. Each site is an O that was chosen at random, apart from its cell's others. \"HSE06, relaxed\" is no single point, but has each structure converged again in HSE06. At each charge DFT relaxed starting structures about the site. Where a first round of those gave a form of the wanted sort, with an even number of electrons, a learned potential proposed more. The lowest form of that sort was taken, which needn't be the lowest in the cell. Where hops were searched, it then settled, step by step, into any lower minimum that it reaches with its charge kept, either over less than 0.2 eV or, if that minimum is no hop away, by a way no higher than its lowest hop. The film wasn't annealed about it. At −1 it's the ion N³⁻ at the chosen O's site, or within 2.5 Å of it. At 0 that N has one hole, and at +1 it's bonded to a neighbouring O, wherever the two then lie. A lone N with two holes, or one that is bonded to several O, wasn't searched. A single hole counts as trapped if two atoms have at least 0.45 of its spin in r²SCAN, by Hirshfeld's moments. r²SCAN tends to spread a hole, and to distort the film too little about it. It may find none where a hybrid would, and the hybrids' single points may bind one too weakly. That, or a missed form, would make the correlation energy U too low. A formation energy has the Fermi level at the same method's conduction edge, counts N from ½N₂ and O from ½O₂ at rest, and has Kumagai and Oba's correction for a charge's images. A level (q/q′) is the Fermi level at which those charges' lowest forms tie. Unless they say otherwise, levels are counted from the same method's conduction edge in the perfect cell, with its atoms at rest, so a positive one is in the band. The valence edge is that cell's highest filled level, and a level under it means that the holes would rather be in the band. Two charges' forms may lie at different places, and what is calculated from both then includes the energy of that move. A site that has no such form, as one that traps nothing, has no value. Two sites that lead to one form count once. The methods share their sites, so they can agree on a difference that is only the sites' scatter. At 30 sites of ten such defects in three compositions, r²SCAN's search was repeated with up to twice the starts and other random shakes. Of their 55 forms, 51 kept their energy within 0.05 eV. The other four differed by 0.3 to 0.5 eV (20 to 35% of r²SCAN's mean gap), two each way, so a search can miss a lower form. In cells four times as large, relaxed again in r²SCAN at the lower cutoff and with no new search, 55 formation energies moved by 0.13 eV, and 39 levels by 0.12 (root mean squares; both about 9% of that gap). Those of charged added O, of two holes and of two trapped electrons moved by up to 0.5. At the same structures, 16 r²SCAN levels differed in VASP by 0.04 eV, and 47 formation energies by 0.08 (root mean squares; 3 and 6% of that gap). From each method's conduction edge, 27 two-electron levels of added O, and of N, F or Cl in an O's place, lay on average 0.60 eV higher in r²SCAN than in the RPA with G₀W₀'s edge, and 0.42 higher in HSE06 (20 and 14% of G₀W₀'s gap). DD-PBE0's and HISS's differed from the RPA's by 2 and 4% of it (root mean squares). No energy or level of this defect in an amorphous film was compared with a measurement, so those and their trends with composition are unchecked. In crystals, the enthalpies of making Zn₃N₂, GaN and InN from their metals' oxides and N₂, with O₂ given off, were compared with measured ones, at 298 K and with r²SCAN's harmonic modes. HSE06's were 8% too low (0.39 eV for each N; a root mean square), which misses our bar of 0.2 eV, DD-PBE0's 8%, r²SCAN's 6% and HISS's 3%. HSE06's changes between metals were off by 22% of the measured changes, within our bar of 50%. In crystalline ZnO, the (0/−1) level's depth under the conduction edge was compared with a measured optical threshold. HSE06's was 45% too shallow (0.95 eV), which misses our bar of 0.3 eV, r²SCAN's 72%, DD-PBE0's 30% and HISS's 27%, though a threshold can overstate a level's depth. There HSE06 puts most of the neutral form's hole on N, as is observed. The level's change between oxides is unchecked. HSE06's gap of amorphous InGaZnO₄ is 21% under measured ones, and DD-PBE0's and HISS's are 8 to 9% over."], "members": [{"member": "In:Ga:Zn = 1:0:2, cooled at 10 K/ps", "note": "Over 13 of 14 sites, with a standard error of about 0.06.", "r²SCAN": -0.33, "HSE06": -0.49, "DD-PBE0": -0.79, "HISS": -0.89, "HSE06, relaxed": -0.51}, {"member": "In:Ga:Zn = 1:1:2, cooled at 30 K/ps", "note": "Over 16 of 16 sites, with a standard error of about 0.08.", "r²SCAN": -0.83, "HSE06": -1.04, "DD-PBE0": -1.47, "HISS": -1.47, "HSE06, relaxed": -1.07}, {"member": "In:Ga:Zn = 1:3:2, cooled at 10 K/ps", "note": "Over 15 of 16 sites, with a standard error of about 0.05.", "r²SCAN": -0.98, "HSE06": -1.2, "DD-PBE0": -1.69, "HISS": -1.63, "HSE06, relaxed": -1.23}], "agreement": {"margin": 0.12, "all methods": {"on_each_member's_sign": {"agree": 3, "disagree": 0}, "on_each_pair's_order": {"agree": 3, "disagree": 0}}, "HSE06 against r²SCAN": {"on_each_member's_sign": {"agree": 3, "disagree": 0}, "on_each_pair's_order": {"agree": 3, "disagree": 0}, "mean_difference": -0.197, "mean_absolute_difference_as_percent_of_the_mean_size": 27.6, "mean_absolute_difference_in_changes_between_members_as_percent_of_their_mean_size": 9.2}, "DD-PBE0 against r²SCAN": {"on_each_member's_sign": {"agree": 3, "disagree": 0}, "on_each_pair's_order": {"agree": 3, "disagree": 0}, "mean_difference": -0.603, "mean_absolute_difference_as_percent_of_the_mean_size": 84.6, "mean_absolute_difference_in_changes_between_members_as_percent_of_their_mean_size": 38.5}, "HISS against r²SCAN": {"on_each_member's_sign": {"agree": 3, "disagree": 0}, "on_each_pair's_order": {"agree": 3, "disagree": 0}, "mean_difference": -0.617, "mean_absolute_difference_as_percent_of_the_mean_size": 86.4, "mean_absolute_difference_in_changes_between_members_as_percent_of_their_mean_size": 13.8}, "HSE06, relaxed against r²SCAN": {"on_each_member's_sign": {"agree": 3, "disagree": 0}, "on_each_pair's_order": {"agree": 3, "disagree": 0}, "mean_difference": -0.223, "mean_absolute_difference_as_percent_of_the_mean_size": 31.3, "mean_absolute_difference_in_changes_between_members_as_percent_of_their_mean_size": 10.8}}}, {"quantity": "the mean over sites of the level (+1/0) from the conduction edge, in eV", "methods_and_checks": ["Plane-wave PAW DFT in our DFT code, in periodic amorphous cells of about 72 metal atoms that a learned potential quenched and r²SCAN relaxed. r²SCAN found the structures, and the hybrids are single points there. DD-PBE0 has 1/ε∞ of exact exchange, and HISS is a double range-separated hybrid. Each site is an O that was chosen at random, apart from its cell's others. \"HSE06, relaxed\" is no single point, but has each structure converged again in HSE06. At each charge DFT relaxed starting structures about the site. Where a first round of those gave a form of the wanted sort, with an even number of electrons, a learned potential proposed more. The lowest form of that sort was taken, which needn't be the lowest in the cell. Where hops were searched, it then settled, step by step, into any lower minimum that it reaches with its charge kept, either over less than 0.2 eV or, if that minimum is no hop away, by a way no higher than its lowest hop. The film wasn't annealed about it. At −1 it's the ion N³⁻ at the chosen O's site, or within 2.5 Å of it. At 0 that N has one hole, and at +1 it's bonded to a neighbouring O, wherever the two then lie. A lone N with two holes, or one that is bonded to several O, wasn't searched. A single hole counts as trapped if two atoms have at least 0.45 of its spin in r²SCAN, by Hirshfeld's moments. r²SCAN tends to spread a hole, and to distort the film too little about it. It may find none where a hybrid would, and the hybrids' single points may bind one too weakly. That, or a missed form, would make the correlation energy U too low. A formation energy has the Fermi level at the same method's conduction edge, counts N from ½N₂ and O from ½O₂ at rest, and has Kumagai and Oba's correction for a charge's images. A level (q/q′) is the Fermi level at which those charges' lowest forms tie. Unless they say otherwise, levels are counted from the same method's conduction edge in the perfect cell, with its atoms at rest, so a positive one is in the band. The valence edge is that cell's highest filled level, and a level under it means that the holes would rather be in the band. Two charges' forms may lie at different places, and what is calculated from both then includes the energy of that move. A site that has no such form, as one that traps nothing, has no value. Two sites that lead to one form count once. The methods share their sites, so they can agree on a difference that is only the sites' scatter. At 30 sites of ten such defects in three compositions, r²SCAN's search was repeated with up to twice the starts and other random shakes. Of their 55 forms, 51 kept their energy within 0.05 eV. The other four differed by 0.3 to 0.5 eV (20 to 35% of r²SCAN's mean gap), two each way, so a search can miss a lower form. In cells four times as large, relaxed again in r²SCAN at the lower cutoff and with no new search, 55 formation energies moved by 0.13 eV, and 39 levels by 0.12 (root mean squares; both about 9% of that gap). Those of charged added O, of two holes and of two trapped electrons moved by up to 0.5. At the same structures, 16 r²SCAN levels differed in VASP by 0.04 eV, and 47 formation energies by 0.08 (root mean squares; 3 and 6% of that gap). From each method's conduction edge, 27 two-electron levels of added O, and of N, F or Cl in an O's place, lay on average 0.60 eV higher in r²SCAN than in the RPA with G₀W₀'s edge, and 0.42 higher in HSE06 (20 and 14% of G₀W₀'s gap). DD-PBE0's and HISS's differed from the RPA's by 2 and 4% of it (root mean squares). No energy or level of this defect in an amorphous film was compared with a measurement, so those and their trends with composition are unchecked. In crystals, the enthalpies of making Zn₃N₂, GaN and InN from their metals' oxides and N₂, with O₂ given off, were compared with measured ones, at 298 K and with r²SCAN's harmonic modes. HSE06's were 8% too low (0.39 eV for each N; a root mean square), which misses our bar of 0.2 eV, DD-PBE0's 8%, r²SCAN's 6% and HISS's 3%. HSE06's changes between metals were off by 22% of the measured changes, within our bar of 50%. In crystalline ZnO, the (0/−1) level's depth under the conduction edge was compared with a measured optical threshold. HSE06's was 45% too shallow (0.95 eV), which misses our bar of 0.3 eV, r²SCAN's 72%, DD-PBE0's 30% and HISS's 27%, though a threshold can overstate a level's depth. There HSE06 puts most of the neutral form's hole on N, as is observed. The level's change between oxides is unchecked. HSE06's gap of amorphous InGaZnO₄ is 21% under measured ones, and DD-PBE0's and HISS's are 8 to 9% over."], "members": [{"member": "In:Ga:Zn = 1:0:2, cooled at 10 K/ps", "note": "Over 13 of 14 sites, with a standard error of about 0.11.", "r²SCAN": -0.4, "HSE06": -0.39, "DD-PBE0": -0.7, "HISS": -0.91, "HSE06, relaxed": -0.42}, {"member": "In:Ga:Zn = 1:1:2, cooled at 30 K/ps", "note": "Over 15 of 16 sites, with a standard error of about 0.13.", "r²SCAN": -1.02, "HSE06": -1.07, "DD-PBE0": -1.52, "HISS": -1.62, "HSE06, relaxed": -1.1}, {"member": "In:Ga:Zn = 1:3:2, cooled at 10 K/ps", "note": "Over 15 of 16 sites, with a standard error of about 0.12.", "r²SCAN": -1.07, "HSE06": -1.15, "DD-PBE0": -1.68, "HISS": -1.74, "HSE06, relaxed": -1.17}], "agreement": {"margin": 0.18, "all methods": {"on_each_member's_sign": {"agree": 3, "disagree": 0}, "on_each_pair's_order": {"agree": 2, "disagree": 0, "too_close_to_tell": 1}}, "HSE06 against r²SCAN": {"on_each_member's_sign": {"agree": 3, "disagree": 0}, "on_each_pair's_order": {"agree": 2, "disagree": 0, "too_close_to_tell": 1}, "mean_difference": -0.04, "mean_absolute_difference_as_percent_of_the_mean_size": 5.6, "mean_absolute_difference_in_changes_between_members_as_percent_of_their_mean_size": 13.4}, "DD-PBE0 against r²SCAN": {"on_each_member's_sign": {"agree": 3, "disagree": 0}, "on_each_pair's_order": {"agree": 2, "disagree": 0, "too_close_to_tell": 1}, "mean_difference": -0.47, "mean_absolute_difference_as_percent_of_the_mean_size": 56.6, "mean_absolute_difference_in_changes_between_members_as_percent_of_their_mean_size": 46.3}, "HISS against r²SCAN": {"on_each_member's_sign": {"agree": 3, "disagree": 0}, "on_each_pair's_order": {"agree": 2, "disagree": 0, "too_close_to_tell": 1}, "mean_difference": -0.593, "mean_absolute_difference_as_percent_of_the_mean_size": 71.5, "mean_absolute_difference_in_changes_between_members_as_percent_of_their_mean_size": 23.9}, "HSE06, relaxed against r²SCAN": {"on_each_member's_sign": {"agree": 3, "disagree": 0}, "on_each_pair's_order": {"agree": 2, "disagree": 0, "too_close_to_tell": 1}, "mean_difference": -0.0667, "mean_absolute_difference_as_percent_of_the_mean_size": 8.0, "mean_absolute_difference_in_changes_between_members_as_percent_of_their_mean_size": 11.9}}}, {"quantity": "the mean over sites of the level (0/−1) from the conduction edge, in eV", "methods_and_checks": ["Plane-wave PAW DFT in our DFT code, in periodic amorphous cells of about 72 metal atoms that a learned potential quenched and r²SCAN relaxed. r²SCAN found the structures, and the hybrids are single points there. DD-PBE0 has 1/ε∞ of exact exchange, and HISS is a double range-separated hybrid. Each site is an O that was chosen at random, apart from its cell's others. \"HSE06, relaxed\" is no single point, but has each structure converged again in HSE06. At each charge DFT relaxed starting structures about the site. Where a first round of those gave a form of the wanted sort, with an even number of electrons, a learned potential proposed more. The lowest form of that sort was taken, which needn't be the lowest in the cell. Where hops were searched, it then settled, step by step, into any lower minimum that it reaches with its charge kept, either over less than 0.2 eV or, if that minimum is no hop away, by a way no higher than its lowest hop. The film wasn't annealed about it. At −1 it's the ion N³⁻ at the chosen O's site, or within 2.5 Å of it. At 0 that N has one hole, and at +1 it's bonded to a neighbouring O, wherever the two then lie. A lone N with two holes, or one that is bonded to several O, wasn't searched. A single hole counts as trapped if two atoms have at least 0.45 of its spin in r²SCAN, by Hirshfeld's moments. r²SCAN tends to spread a hole, and to distort the film too little about it. It may find none where a hybrid would, and the hybrids' single points may bind one too weakly. That, or a missed form, would make the correlation energy U too low. A formation energy has the Fermi level at the same method's conduction edge, counts N from ½N₂ and O from ½O₂ at rest, and has Kumagai and Oba's correction for a charge's images. A level (q/q′) is the Fermi level at which those charges' lowest forms tie. Unless they say otherwise, levels are counted from the same method's conduction edge in the perfect cell, with its atoms at rest, so a positive one is in the band. The valence edge is that cell's highest filled level, and a level under it means that the holes would rather be in the band. Two charges' forms may lie at different places, and what is calculated from both then includes the energy of that move. A site that has no such form, as one that traps nothing, has no value. Two sites that lead to one form count once. The methods share their sites, so they can agree on a difference that is only the sites' scatter. At 30 sites of ten such defects in three compositions, r²SCAN's search was repeated with up to twice the starts and other random shakes. Of their 55 forms, 51 kept their energy within 0.05 eV. The other four differed by 0.3 to 0.5 eV (20 to 35% of r²SCAN's mean gap), two each way, so a search can miss a lower form. In cells four times as large, relaxed again in r²SCAN at the lower cutoff and with no new search, 55 formation energies moved by 0.13 eV, and 39 levels by 0.12 (root mean squares; both about 9% of that gap). Those of charged added O, of two holes and of two trapped electrons moved by up to 0.5. At the same structures, 16 r²SCAN levels differed in VASP by 0.04 eV, and 47 formation energies by 0.08 (root mean squares; 3 and 6% of that gap). From each method's conduction edge, 27 two-electron levels of added O, and of N, F or Cl in an O's place, lay on average 0.60 eV higher in r²SCAN than in the RPA with G₀W₀'s edge, and 0.42 higher in HSE06 (20 and 14% of G₀W₀'s gap). DD-PBE0's and HISS's differed from the RPA's by 2 and 4% of it (root mean squares). No energy or level of this defect in an amorphous film was compared with a measurement, so those and their trends with composition are unchecked. In crystals, the enthalpies of making Zn₃N₂, GaN and InN from their metals' oxides and N₂, with O₂ given off, were compared with measured ones, at 298 K and with r²SCAN's harmonic modes. HSE06's were 8% too low (0.39 eV for each N; a root mean square), which misses our bar of 0.2 eV, DD-PBE0's 8%, r²SCAN's 6% and HISS's 3%. HSE06's changes between metals were off by 22% of the measured changes, within our bar of 50%. In crystalline ZnO, the (0/−1) level's depth under the conduction edge was compared with a measured optical threshold. HSE06's was 45% too shallow (0.95 eV), which misses our bar of 0.3 eV, r²SCAN's 72%, DD-PBE0's 30% and HISS's 27%, though a threshold can overstate a level's depth. There HSE06 puts most of the neutral form's hole on N, as is observed. The level's change between oxides is unchecked. HSE06's gap of amorphous InGaZnO₄ is 21% under measured ones, and DD-PBE0's and HISS's are 8 to 9% over."], "members": [{"member": "In:Ga:Zn = 1:0:2, cooled at 10 K/ps", "note": "Over 14 of 14 sites, with a standard error of about 0.08.", "r²SCAN": -0.26, "HSE06": -0.59, "DD-PBE0": -0.89, "HISS": -0.88, "HSE06, relaxed": -0.61}, {"member": "In:Ga:Zn = 1:1:2, cooled at 30 K/ps", "note": "Over 15 of 16 sites, with a standard error of about 0.08.", "r²SCAN": -0.65, "HSE06": -1.03, "DD-PBE0": -1.44, "HISS": -1.33, "HSE06, relaxed": -1.06}, {"member": "In:Ga:Zn = 1:3:2, cooled at 10 K/ps", "note": "Over 14 of 16 sites, with a standard error of about 0.08.", "r²SCAN": -0.8, "HSE06": -1.16, "DD-PBE0": -1.61, "HISS": -1.44, "HSE06, relaxed": -1.19}], "agreement": {"margin": 0.12, "all methods": {"on_each_member's_sign": {"agree": 3, "disagree": 0}, "on_each_pair's_order": {"agree": 2, "disagree": 0, "too_close_to_tell": 1}}, "HSE06 against r²SCAN": {"on_each_member's_sign": {"agree": 3, "disagree": 0}, "on_each_pair's_order": {"agree": 3, "disagree": 0}, "mean_difference": -0.357, "mean_absolute_difference_as_percent_of_the_mean_size": 62.6, "mean_absolute_difference_in_changes_between_members_as_percent_of_their_mean_size": 9.3}, "DD-PBE0 against r²SCAN": {"on_each_member's_sign": {"agree": 3, "disagree": 0}, "on_each_pair's_order": {"agree": 3, "disagree": 0}, "mean_difference": -0.743, "mean_absolute_difference_as_percent_of_the_mean_size": 130.4, "mean_absolute_difference_in_changes_between_members_as_percent_of_their_mean_size": 33.3}, "HISS against r²SCAN": {"on_each_member's_sign": {"agree": 3, "disagree": 0}, "on_each_pair's_order": {"agree": 2, "disagree": 0, "too_close_to_tell": 1}, "mean_difference": -0.647, "mean_absolute_difference_as_percent_of_the_mean_size": 113.5, "mean_absolute_difference_in_changes_between_members_as_percent_of_their_mean_size": 11.1}, "HSE06, relaxed against r²SCAN": {"on_each_member's_sign": {"agree": 3, "disagree": 0}, "on_each_pair's_order": {"agree": 3, "disagree": 0}, "mean_difference": -0.383, "mean_absolute_difference_as_percent_of_the_mean_size": 67.3, "mean_absolute_difference_in_changes_between_members_as_percent_of_their_mean_size": 11.1}}}, {"quantity": "the mean over sites of the level (+1/−1) over the valence edge, in eV", "methods_and_checks": ["Plane-wave PAW DFT in our DFT code, in periodic amorphous cells of about 72 metal atoms that a learned potential quenched and r²SCAN relaxed. r²SCAN found the structures, and the hybrids are single points there. DD-PBE0 has 1/ε∞ of exact exchange, and HISS is a double range-separated hybrid. Each site is an O that was chosen at random, apart from its cell's others. \"HSE06, relaxed\" is no single point, but has each structure converged again in HSE06. At each charge DFT relaxed starting structures about the site. Where a first round of those gave a form of the wanted sort, with an even number of electrons, a learned potential proposed more. The lowest form of that sort was taken, which needn't be the lowest in the cell. Where hops were searched, it then settled, step by step, into any lower minimum that it reaches with its charge kept, either over less than 0.2 eV or, if that minimum is no hop away, by a way no higher than its lowest hop. The film wasn't annealed about it. At −1 it's the ion N³⁻ at the chosen O's site, or within 2.5 Å of it. At 0 that N has one hole, and at +1 it's bonded to a neighbouring O, wherever the two then lie. A lone N with two holes, or one that is bonded to several O, wasn't searched. A single hole counts as trapped if two atoms have at least 0.45 of its spin in r²SCAN, by Hirshfeld's moments. r²SCAN tends to spread a hole, and to distort the film too little about it. It may find none where a hybrid would, and the hybrids' single points may bind one too weakly. That, or a missed form, would make the correlation energy U too low. A formation energy has the Fermi level at the same method's conduction edge, counts N from ½N₂ and O from ½O₂ at rest, and has Kumagai and Oba's correction for a charge's images. A level (q/q′) is the Fermi level at which those charges' lowest forms tie. Unless they say otherwise, levels are counted from the same method's conduction edge in the perfect cell, with its atoms at rest, so a positive one is in the band. The valence edge is that cell's highest filled level, and a level under it means that the holes would rather be in the band. Two charges' forms may lie at different places, and what is calculated from both then includes the energy of that move. A site that has no such form, as one that traps nothing, has no value. Two sites that lead to one form count once. The methods share their sites, so they can agree on a difference that is only the sites' scatter. At 30 sites of ten such defects in three compositions, r²SCAN's search was repeated with up to twice the starts and other random shakes. Of their 55 forms, 51 kept their energy within 0.05 eV. The other four differed by 0.3 to 0.5 eV (20 to 35% of r²SCAN's mean gap), two each way, so a search can miss a lower form. In cells four times as large, relaxed again in r²SCAN at the lower cutoff and with no new search, 55 formation energies moved by 0.13 eV, and 39 levels by 0.12 (root mean squares; both about 9% of that gap). Those of charged added O, of two holes and of two trapped electrons moved by up to 0.5. At the same structures, 16 r²SCAN levels differed in VASP by 0.04 eV, and 47 formation energies by 0.08 (root mean squares; 3 and 6% of that gap). From each method's conduction edge, 27 two-electron levels of added O, and of N, F or Cl in an O's place, lay on average 0.60 eV higher in r²SCAN than in the RPA with G₀W₀'s edge, and 0.42 higher in HSE06 (20 and 14% of G₀W₀'s gap). DD-PBE0's and HISS's differed from the RPA's by 2 and 4% of it (root mean squares). No energy or level of this defect in an amorphous film was compared with a measurement, so those and their trends with composition are unchecked. In crystals, the enthalpies of making Zn₃N₂, GaN and InN from their metals' oxides and N₂, with O₂ given off, were compared with measured ones, at 298 K and with r²SCAN's harmonic modes. HSE06's were 8% too low (0.39 eV for each N; a root mean square), which misses our bar of 0.2 eV, DD-PBE0's 8%, r²SCAN's 6% and HISS's 3%. HSE06's changes between metals were off by 22% of the measured changes, within our bar of 50%. In crystalline ZnO, the (0/−1) level's depth under the conduction edge was compared with a measured optical threshold. HSE06's was 45% too shallow (0.95 eV), which misses our bar of 0.3 eV, r²SCAN's 72%, DD-PBE0's 30% and HISS's 27%, though a threshold can overstate a level's depth. There HSE06 puts most of the neutral form's hole on N, as is observed. The level's change between oxides is unchecked. HSE06's gap of amorphous InGaZnO₄ is 21% under measured ones, and DD-PBE0's and HISS's are 8 to 9% over."], "members": [{"member": "In:Ga:Zn = 1:0:2, cooled at 10 K/ps", "note": "Over 13 of 14 sites, with a standard error of about 0.07.", "r²SCAN": 0.65, "HSE06": 1.58, "DD-PBE0": 1.96, "HISS": 2.07, "HSE06, relaxed": 1.61}, {"member": "In:Ga:Zn = 1:1:2, cooled at 30 K/ps", "note": "Over 16 of 16 sites, with a standard error of about 0.08.", "r²SCAN": 0.53, "HSE06": 1.45, "DD-PBE0": 2.01, "HISS": 1.93, "HSE06, relaxed": 1.48}, {"member": "In:Ga:Zn = 1:3:2, cooled at 10 K/ps", "note": "Over 15 of 16 sites, with a standard error of about 0.04.", "r²SCAN": 0.69, "HSE06": 1.62, "DD-PBE0": 2.27, "HISS": 2.13, "HSE06, relaxed": 1.66}], "agreement": {"margin": 0.12, "all methods": {"on_each_member's_sign": {"agree": 3, "disagree": 0}, "on_each_pair's_order": {"agree": 1, "disagree": 0, "too_close_to_tell": 2}}, "HSE06 against r²SCAN": {"on_each_member's_sign": {"agree": 3, "disagree": 0}, "on_each_pair's_order": {"agree": 1, "disagree": 0, "too_close_to_tell": 2}, "mean_difference": 0.927, "mean_absolute_difference_as_percent_of_the_mean_size": 148.7, "mean_absolute_difference_in_changes_between_members_as_percent_of_their_mean_size": null}, "DD-PBE0 against r²SCAN": {"on_each_member's_sign": {"agree": 3, "disagree": 0}, "on_each_pair's_order": {"agree": 1, "disagree": 0, "too_close_to_tell": 2}, "mean_difference": 1.46, "mean_absolute_difference_as_percent_of_the_mean_size": 233.7, "mean_absolute_difference_in_changes_between_members_as_percent_of_their_mean_size": null}, "HISS against r²SCAN": {"on_each_member's_sign": {"agree": 3, "disagree": 0}, "on_each_pair's_order": {"agree": 1, "disagree": 0, "too_close_to_tell": 2}, "mean_difference": 1.42, "mean_absolute_difference_as_percent_of_the_mean_size": 227.8, "mean_absolute_difference_in_changes_between_members_as_percent_of_their_mean_size": null}, "HSE06, relaxed against r²SCAN": {"on_each_member's_sign": {"agree": 3, "disagree": 0}, "on_each_pair's_order": {"agree": 1, "disagree": 0, "too_close_to_tell": 2}, "mean_difference": 0.96, "mean_absolute_difference_as_percent_of_the_mean_size": 154.0, "mean_absolute_difference_in_changes_between_members_as_percent_of_their_mean_size": null}}}, {"quantity": "the mean over sites of the level (+1/0) over the valence edge, in eV", "methods_and_checks": ["Plane-wave PAW DFT in our DFT code, in periodic amorphous cells of about 72 metal atoms that a learned potential quenched and r²SCAN relaxed. r²SCAN found the structures, and the hybrids are single points there. DD-PBE0 has 1/ε∞ of exact exchange, and HISS is a double range-separated hybrid. Each site is an O that was chosen at random, apart from its cell's others. \"HSE06, relaxed\" is no single point, but has each structure converged again in HSE06. At each charge DFT relaxed starting structures about the site. Where a first round of those gave a form of the wanted sort, with an even number of electrons, a learned potential proposed more. The lowest form of that sort was taken, which needn't be the lowest in the cell. Where hops were searched, it then settled, step by step, into any lower minimum that it reaches with its charge kept, either over less than 0.2 eV or, if that minimum is no hop away, by a way no higher than its lowest hop. The film wasn't annealed about it. At −1 it's the ion N³⁻ at the chosen O's site, or within 2.5 Å of it. At 0 that N has one hole, and at +1 it's bonded to a neighbouring O, wherever the two then lie. A lone N with two holes, or one that is bonded to several O, wasn't searched. A single hole counts as trapped if two atoms have at least 0.45 of its spin in r²SCAN, by Hirshfeld's moments. r²SCAN tends to spread a hole, and to distort the film too little about it. It may find none where a hybrid would, and the hybrids' single points may bind one too weakly. That, or a missed form, would make the correlation energy U too low. A formation energy has the Fermi level at the same method's conduction edge, counts N from ½N₂ and O from ½O₂ at rest, and has Kumagai and Oba's correction for a charge's images. A level (q/q′) is the Fermi level at which those charges' lowest forms tie. Unless they say otherwise, levels are counted from the same method's conduction edge in the perfect cell, with its atoms at rest, so a positive one is in the band. The valence edge is that cell's highest filled level, and a level under it means that the holes would rather be in the band. Two charges' forms may lie at different places, and what is calculated from both then includes the energy of that move. A site that has no such form, as one that traps nothing, has no value. Two sites that lead to one form count once. The methods share their sites, so they can agree on a difference that is only the sites' scatter. At 30 sites of ten such defects in three compositions, r²SCAN's search was repeated with up to twice the starts and other random shakes. Of their 55 forms, 51 kept their energy within 0.05 eV. The other four differed by 0.3 to 0.5 eV (20 to 35% of r²SCAN's mean gap), two each way, so a search can miss a lower form. In cells four times as large, relaxed again in r²SCAN at the lower cutoff and with no new search, 55 formation energies moved by 0.13 eV, and 39 levels by 0.12 (root mean squares; both about 9% of that gap). Those of charged added O, of two holes and of two trapped electrons moved by up to 0.5. At the same structures, 16 r²SCAN levels differed in VASP by 0.04 eV, and 47 formation energies by 0.08 (root mean squares; 3 and 6% of that gap). From each method's conduction edge, 27 two-electron levels of added O, and of N, F or Cl in an O's place, lay on average 0.60 eV higher in r²SCAN than in the RPA with G₀W₀'s edge, and 0.42 higher in HSE06 (20 and 14% of G₀W₀'s gap). DD-PBE0's and HISS's differed from the RPA's by 2 and 4% of it (root mean squares). No energy or level of this defect in an amorphous film was compared with a measurement, so those and their trends with composition are unchecked. In crystals, the enthalpies of making Zn₃N₂, GaN and InN from their metals' oxides and N₂, with O₂ given off, were compared with measured ones, at 298 K and with r²SCAN's harmonic modes. HSE06's were 8% too low (0.39 eV for each N; a root mean square), which misses our bar of 0.2 eV, DD-PBE0's 8%, r²SCAN's 6% and HISS's 3%. HSE06's changes between metals were off by 22% of the measured changes, within our bar of 50%. In crystalline ZnO, the (0/−1) level's depth under the conduction edge was compared with a measured optical threshold. HSE06's was 45% too shallow (0.95 eV), which misses our bar of 0.3 eV, r²SCAN's 72%, DD-PBE0's 30% and HISS's 27%, though a threshold can overstate a level's depth. There HSE06 puts most of the neutral form's hole on N, as is observed. The level's change between oxides is unchecked. HSE06's gap of amorphous InGaZnO₄ is 21% under measured ones, and DD-PBE0's and HISS's are 8 to 9% over."], "members": [{"member": "In:Ga:Zn = 1:0:2, cooled at 10 K/ps", "note": "Over 13 of 14 sites, with a standard error of about 0.12.", "r²SCAN": 0.57, "HSE06": 1.68, "DD-PBE0": 2.05, "HISS": 2.06, "HSE06, relaxed": 1.7}, {"member": "In:Ga:Zn = 1:1:2, cooled at 30 K/ps", "note": "Over 15 of 16 sites, with a standard error of about 0.13.", "r²SCAN": 0.34, "HSE06": 1.43, "DD-PBE0": 1.97, "HISS": 1.78, "HSE06, relaxed": 1.45}, {"member": "In:Ga:Zn = 1:3:2, cooled at 10 K/ps", "note": "Over 15 of 16 sites, with a standard error of about 0.12.", "r²SCAN": 0.59, "HSE06": 1.67, "DD-PBE0": 2.28, "HISS": 2.02, "HSE06, relaxed": 1.71}], "agreement": {"margin": 0.18, "all methods": {"on_each_member's_sign": {"agree": 3, "disagree": 0}, "on_each_pair's_order": {"agree": 1, "disagree": 0, "too_close_to_tell": 2}}, "HSE06 against r²SCAN": {"on_each_member's_sign": {"agree": 3, "disagree": 0}, "on_each_pair's_order": {"agree": 2, "disagree": 0, "too_close_to_tell": 1}, "mean_difference": 1.09, "mean_absolute_difference_as_percent_of_the_mean_size": 218.7, "mean_absolute_difference_in_changes_between_members_as_percent_of_their_mean_size": null}, "DD-PBE0 against r²SCAN": {"on_each_member's_sign": {"agree": 3, "disagree": 0}, "on_each_pair's_order": {"agree": 1, "disagree": 0, "too_close_to_tell": 2}, "mean_difference": 1.6, "mean_absolute_difference_as_percent_of_the_mean_size": 320.0, "mean_absolute_difference_in_changes_between_members_as_percent_of_their_mean_size": null}, "HISS against r²SCAN": {"on_each_member's_sign": {"agree": 3, "disagree": 0}, "on_each_pair's_order": {"agree": 2, "disagree": 0, "too_close_to_tell": 1}, "mean_difference": 1.45, "mean_absolute_difference_as_percent_of_the_mean_size": 290.7, "mean_absolute_difference_in_changes_between_members_as_percent_of_their_mean_size": null}, "HSE06, relaxed against r²SCAN": {"on_each_member's_sign": {"agree": 3, "disagree": 0}, "on_each_pair's_order": {"agree": 2, "disagree": 0, "too_close_to_tell": 1}, "mean_difference": 1.12, "mean_absolute_difference_as_percent_of_the_mean_size": 224.0, "mean_absolute_difference_in_changes_between_members_as_percent_of_their_mean_size": null}}}, {"quantity": "the mean over sites of the level (0/−1) over the valence edge, in eV", "methods_and_checks": ["Plane-wave PAW DFT in our DFT code, in periodic amorphous cells of about 72 metal atoms that a learned potential quenched and r²SCAN relaxed. r²SCAN found the structures, and the hybrids are single points there. DD-PBE0 has 1/ε∞ of exact exchange, and HISS is a double range-separated hybrid. Each site is an O that was chosen at random, apart from its cell's others. \"HSE06, relaxed\" is no single point, but has each structure converged again in HSE06. At each charge DFT relaxed starting structures about the site. Where a first round of those gave a form of the wanted sort, with an even number of electrons, a learned potential proposed more. The lowest form of that sort was taken, which needn't be the lowest in the cell. Where hops were searched, it then settled, step by step, into any lower minimum that it reaches with its charge kept, either over less than 0.2 eV or, if that minimum is no hop away, by a way no higher than its lowest hop. The film wasn't annealed about it. At −1 it's the ion N³⁻ at the chosen O's site, or within 2.5 Å of it. At 0 that N has one hole, and at +1 it's bonded to a neighbouring O, wherever the two then lie. A lone N with two holes, or one that is bonded to several O, wasn't searched. A single hole counts as trapped if two atoms have at least 0.45 of its spin in r²SCAN, by Hirshfeld's moments. r²SCAN tends to spread a hole, and to distort the film too little about it. It may find none where a hybrid would, and the hybrids' single points may bind one too weakly. That, or a missed form, would make the correlation energy U too low. A formation energy has the Fermi level at the same method's conduction edge, counts N from ½N₂ and O from ½O₂ at rest, and has Kumagai and Oba's correction for a charge's images. A level (q/q′) is the Fermi level at which those charges' lowest forms tie. Unless they say otherwise, levels are counted from the same method's conduction edge in the perfect cell, with its atoms at rest, so a positive one is in the band. The valence edge is that cell's highest filled level, and a level under it means that the holes would rather be in the band. Two charges' forms may lie at different places, and what is calculated from both then includes the energy of that move. A site that has no such form, as one that traps nothing, has no value. Two sites that lead to one form count once. The methods share their sites, so they can agree on a difference that is only the sites' scatter. At 30 sites of ten such defects in three compositions, r²SCAN's search was repeated with up to twice the starts and other random shakes. Of their 55 forms, 51 kept their energy within 0.05 eV. The other four differed by 0.3 to 0.5 eV (20 to 35% of r²SCAN's mean gap), two each way, so a search can miss a lower form. In cells four times as large, relaxed again in r²SCAN at the lower cutoff and with no new search, 55 formation energies moved by 0.13 eV, and 39 levels by 0.12 (root mean squares; both about 9% of that gap). Those of charged added O, of two holes and of two trapped electrons moved by up to 0.5. At the same structures, 16 r²SCAN levels differed in VASP by 0.04 eV, and 47 formation energies by 0.08 (root mean squares; 3 and 6% of that gap). From each method's conduction edge, 27 two-electron levels of added O, and of N, F or Cl in an O's place, lay on average 0.60 eV higher in r²SCAN than in the RPA with G₀W₀'s edge, and 0.42 higher in HSE06 (20 and 14% of G₀W₀'s gap). DD-PBE0's and HISS's differed from the RPA's by 2 and 4% of it (root mean squares). No energy or level of this defect in an amorphous film was compared with a measurement, so those and their trends with composition are unchecked. In crystals, the enthalpies of making Zn₃N₂, GaN and InN from their metals' oxides and N₂, with O₂ given off, were compared with measured ones, at 298 K and with r²SCAN's harmonic modes. HSE06's were 8% too low (0.39 eV for each N; a root mean square), which misses our bar of 0.2 eV, DD-PBE0's 8%, r²SCAN's 6% and HISS's 3%. HSE06's changes between metals were off by 22% of the measured changes, within our bar of 50%. In crystalline ZnO, the (0/−1) level's depth under the conduction edge was compared with a measured optical threshold. HSE06's was 45% too shallow (0.95 eV), which misses our bar of 0.3 eV, r²SCAN's 72%, DD-PBE0's 30% and HISS's 27%, though a threshold can overstate a level's depth. There HSE06 puts most of the neutral form's hole on N, as is observed. The level's change between oxides is unchecked. HSE06's gap of amorphous InGaZnO₄ is 21% under measured ones, and DD-PBE0's and HISS's are 8 to 9% over."], "members": [{"member": "In:Ga:Zn = 1:0:2, cooled at 10 K/ps", "note": "Over 14 of 14 sites, with a standard error of about 0.09.", "r²SCAN": 0.71, "HSE06": 1.47, "DD-PBE0": 1.85, "HISS": 2.07, "HSE06, relaxed": 1.51}, {"member": "In:Ga:Zn = 1:1:2, cooled at 30 K/ps", "note": "Over 15 of 16 sites, with a standard error of about 0.08.", "r²SCAN": 0.7, "HSE06": 1.46, "DD-PBE0": 2.04, "HISS": 2.08, "HSE06, relaxed": 1.49}, {"member": "In:Ga:Zn = 1:3:2, cooled at 10 K/ps", "note": "Over 14 of 16 sites, with a standard error of about 0.09.", "r²SCAN": 0.86, "HSE06": 1.65, "DD-PBE0": 2.34, "HISS": 2.31, "HSE06, relaxed": 1.69}], "agreement": {"margin": 0.13, "all methods": {"on_each_member's_sign": {"agree": 3, "disagree": 0}, "on_each_pair's_order": {"agree": 2, "disagree": 0, "too_close_to_tell": 1}}, "HSE06 against r²SCAN": {"on_each_member's_sign": {"agree": 3, "disagree": 0}, "on_each_pair's_order": {"agree": 2, "disagree": 0, "too_close_to_tell": 1}, "mean_difference": 0.77, "mean_absolute_difference_as_percent_of_the_mean_size": 101.8, "mean_absolute_difference_in_changes_between_members_as_percent_of_their_mean_size": null}, "DD-PBE0 against r²SCAN": {"on_each_member's_sign": {"agree": 3, "disagree": 0}, "on_each_pair's_order": {"agree": 2, "disagree": 0, "too_close_to_tell": 1}, "mean_difference": 1.32, "mean_absolute_difference_as_percent_of_the_mean_size": 174.4, "mean_absolute_difference_in_changes_between_members_as_percent_of_their_mean_size": null}, "HISS against r²SCAN": {"on_each_member's_sign": {"agree": 3, "disagree": 0}, "on_each_pair's_order": {"agree": 2, "disagree": 0, "too_close_to_tell": 1}, "mean_difference": 1.4, "mean_absolute_difference_as_percent_of_the_mean_size": 184.6, "mean_absolute_difference_in_changes_between_members_as_percent_of_their_mean_size": null}, "HSE06, relaxed against r²SCAN": {"on_each_member's_sign": {"agree": 3, "disagree": 0}, "on_each_pair's_order": {"agree": 2, "disagree": 0, "too_close_to_tell": 1}, "mean_difference": 0.807, "mean_absolute_difference_as_percent_of_the_mean_size": 106.6, "mean_absolute_difference_in_changes_between_members_as_percent_of_their_mean_size": null}}}, {"quantity": "the mean over sites of the correlation energy U, which is the second electron's level less the first's, in eV", "methods_and_checks": ["Plane-wave PAW DFT in our DFT code, in periodic amorphous cells of about 72 metal atoms that a learned potential quenched and r²SCAN relaxed. r²SCAN found the structures, and the hybrids are single points there. DD-PBE0 has 1/ε∞ of exact exchange, and HISS is a double range-separated hybrid. Each site is an O that was chosen at random, apart from its cell's others. \"HSE06, relaxed\" is no single point, but has each structure converged again in HSE06. At each charge DFT relaxed starting structures about the site. Where a first round of those gave a form of the wanted sort, with an even number of electrons, a learned potential proposed more. The lowest form of that sort was taken, which needn't be the lowest in the cell. Where hops were searched, it then settled, step by step, into any lower minimum that it reaches with its charge kept, either over less than 0.2 eV or, if that minimum is no hop away, by a way no higher than its lowest hop. The film wasn't annealed about it. At −1 it's the ion N³⁻ at the chosen O's site, or within 2.5 Å of it. At 0 that N has one hole, and at +1 it's bonded to a neighbouring O, wherever the two then lie. A lone N with two holes, or one that is bonded to several O, wasn't searched. A single hole counts as trapped if two atoms have at least 0.45 of its spin in r²SCAN, by Hirshfeld's moments. r²SCAN tends to spread a hole, and to distort the film too little about it. It may find none where a hybrid would, and the hybrids' single points may bind one too weakly. That, or a missed form, would make the correlation energy U too low. A formation energy has the Fermi level at the same method's conduction edge, counts N from ½N₂ and O from ½O₂ at rest, and has Kumagai and Oba's correction for a charge's images. A level (q/q′) is the Fermi level at which those charges' lowest forms tie. Unless they say otherwise, levels are counted from the same method's conduction edge in the perfect cell, with its atoms at rest, so a positive one is in the band. The valence edge is that cell's highest filled level, and a level under it means that the holes would rather be in the band. Two charges' forms may lie at different places, and what is calculated from both then includes the energy of that move. A site that has no such form, as one that traps nothing, has no value. Two sites that lead to one form count once. The methods share their sites, so they can agree on a difference that is only the sites' scatter. At 30 sites of ten such defects in three compositions, r²SCAN's search was repeated with up to twice the starts and other random shakes. Of their 55 forms, 51 kept their energy within 0.05 eV. The other four differed by 0.3 to 0.5 eV (20 to 35% of r²SCAN's mean gap), two each way, so a search can miss a lower form. In cells four times as large, relaxed again in r²SCAN at the lower cutoff and with no new search, 55 formation energies moved by 0.13 eV, and 39 levels by 0.12 (root mean squares; both about 9% of that gap). Those of charged added O, of two holes and of two trapped electrons moved by up to 0.5. At the same structures, 16 r²SCAN levels differed in VASP by 0.04 eV, and 47 formation energies by 0.08 (root mean squares; 3 and 6% of that gap). From each method's conduction edge, 27 two-electron levels of added O, and of N, F or Cl in an O's place, lay on average 0.60 eV higher in r²SCAN than in the RPA with G₀W₀'s edge, and 0.42 higher in HSE06 (20 and 14% of G₀W₀'s gap). DD-PBE0's and HISS's differed from the RPA's by 2 and 4% of it (root mean squares). No energy or level of this defect in an amorphous film was compared with a measurement, so those and their trends with composition are unchecked. In crystals, the enthalpies of making Zn₃N₂, GaN and InN from their metals' oxides and N₂, with O₂ given off, were compared with measured ones, at 298 K and with r²SCAN's harmonic modes. HSE06's were 8% too low (0.39 eV for each N; a root mean square), which misses our bar of 0.2 eV, DD-PBE0's 8%, r²SCAN's 6% and HISS's 3%. HSE06's changes between metals were off by 22% of the measured changes, within our bar of 50%. In crystalline ZnO, the (0/−1) level's depth under the conduction edge was compared with a measured optical threshold. HSE06's was 45% too shallow (0.95 eV), which misses our bar of 0.3 eV, r²SCAN's 72%, DD-PBE0's 30% and HISS's 27%, though a threshold can overstate a level's depth. There HSE06 puts most of the neutral form's hole on N, as is observed. The level's change between oxides is unchecked. HSE06's gap of amorphous InGaZnO₄ is 21% under measured ones, and DD-PBE0's and HISS's are 8 to 9% over."], "members": [{"member": "In:Ga:Zn = 1:0:2, cooled at 10 K/ps", "note": "Over 13 of 14 sites, with a standard error of about 0.17.", "r²SCAN": 0.15, "HSE06": -0.19, "DD-PBE0": -0.18, "HISS": 0.03, "HSE06, relaxed": -0.18}, {"member": "In:Ga:Zn = 1:1:2, cooled at 30 K/ps", "note": "Over 15 of 16 sites, with a standard error of about 0.12.", "r²SCAN": 0.36, "HSE06": 0.03, "DD-PBE0": 0.08, "HISS": 0.3, "HSE06, relaxed": 0.04}, {"member": "In:Ga:Zn = 1:3:2, cooled at 10 K/ps", "note": "Over 14 of 16 sites, with a standard error of about 0.18.", "r²SCAN": 0.31, "HSE06": 0.03, "DD-PBE0": 0.1, "HISS": 0.34, "HSE06, relaxed": 0.02}], "agreement": {"margin": 0.26, "all methods": {"on_each_member's_sign": {"agree": 0, "disagree": 0, "too_close_to_tell": 3}, "on_each_pair's_order": {"agree": 0, "disagree": 0, "too_close_to_tell": 3}}, "HSE06 against r²SCAN": {"on_each_member's_sign": {"agree": 0, "disagree": 0, "too_close_to_tell": 3}, "on_each_pair's_order": {"agree": 0, "disagree": 0, "too_close_to_tell": 3}, "mean_difference": -0.317, "mean_absolute_difference_as_percent_of_the_mean_size": 115.9, "mean_absolute_difference_in_changes_between_members_as_percent_of_their_mean_size": null}, "DD-PBE0 against r²SCAN": {"on_each_member's_sign": {"agree": 0, "disagree": 0, "too_close_to_tell": 3}, "on_each_pair's_order": {"agree": 0, "disagree": 0, "too_close_to_tell": 3}, "mean_difference": -0.273, "mean_absolute_difference_as_percent_of_the_mean_size": 100.0, "mean_absolute_difference_in_changes_between_members_as_percent_of_their_mean_size": null}, "HISS against r²SCAN": {"on_each_member's_sign": {"agree": 2, "disagree": 0, "too_close_to_tell": 1}, "on_each_pair's_order": {"agree": 0, "disagree": 0, "too_close_to_tell": 3}, "mean_difference": -0.05, "mean_absolute_difference_as_percent_of_the_mean_size": 25.6, "mean_absolute_difference_in_changes_between_members_as_percent_of_their_mean_size": null}, "HSE06, relaxed against r²SCAN": {"on_each_member's_sign": {"agree": 0, "disagree": 0, "too_close_to_tell": 3}, "on_each_pair's_order": {"agree": 0, "disagree": 0, "too_close_to_tell": 3}, "mean_difference": -0.313, "mean_absolute_difference_as_percent_of_the_mean_size": 114.6, "mean_absolute_difference_in_changes_between_members_as_percent_of_their_mean_size": null}}}, {"quantity": "the mean over sites of the formation energy at charge +1, in eV", "methods_and_checks": ["Plane-wave PAW DFT in our DFT code, in periodic amorphous cells of about 72 metal atoms that a learned potential quenched and r²SCAN relaxed. r²SCAN found the structures, and the hybrids are single points there. DD-PBE0 has 1/ε∞ of exact exchange, and HISS is a double range-separated hybrid. Each site is an O that was chosen at random, apart from its cell's others. \"HSE06, relaxed\" is no single point, but has each structure converged again in HSE06. At each charge DFT relaxed starting structures about the site. Where a first round of those gave a form of the wanted sort, with an even number of electrons, a learned potential proposed more. The lowest form of that sort was taken, which needn't be the lowest in the cell. Where hops were searched, it then settled, step by step, into any lower minimum that it reaches with its charge kept, either over less than 0.2 eV or, if that minimum is no hop away, by a way no higher than its lowest hop. The film wasn't annealed about it. At −1 it's the ion N³⁻ at the chosen O's site, or within 2.5 Å of it. At 0 that N has one hole, and at +1 it's bonded to a neighbouring O, wherever the two then lie. A lone N with two holes, or one that is bonded to several O, wasn't searched. A single hole counts as trapped if two atoms have at least 0.45 of its spin in r²SCAN, by Hirshfeld's moments. r²SCAN tends to spread a hole, and to distort the film too little about it. It may find none where a hybrid would, and the hybrids' single points may bind one too weakly. That, or a missed form, would make the correlation energy U too low. A formation energy has the Fermi level at the same method's conduction edge, counts N from ½N₂ and O from ½O₂ at rest, and has Kumagai and Oba's correction for a charge's images. A level (q/q′) is the Fermi level at which those charges' lowest forms tie. Unless they say otherwise, levels are counted from the same method's conduction edge in the perfect cell, with its atoms at rest, so a positive one is in the band. The valence edge is that cell's highest filled level, and a level under it means that the holes would rather be in the band. Two charges' forms may lie at different places, and what is calculated from both then includes the energy of that move. A site that has no such form, as one that traps nothing, has no value. Two sites that lead to one form count once. The methods share their sites, so they can agree on a difference that is only the sites' scatter. At 30 sites of ten such defects in three compositions, r²SCAN's search was repeated with up to twice the starts and other random shakes. Of their 55 forms, 51 kept their energy within 0.05 eV. The other four differed by 0.3 to 0.5 eV (20 to 35% of r²SCAN's mean gap), two each way, so a search can miss a lower form. In cells four times as large, relaxed again in r²SCAN at the lower cutoff and with no new search, 55 formation energies moved by 0.13 eV, and 39 levels by 0.12 (root mean squares; both about 9% of that gap). Those of charged added O, of two holes and of two trapped electrons moved by up to 0.5. At the same structures, 16 r²SCAN levels differed in VASP by 0.04 eV, and 47 formation energies by 0.08 (root mean squares; 3 and 6% of that gap). From each method's conduction edge, 27 two-electron levels of added O, and of N, F or Cl in an O's place, lay on average 0.60 eV higher in r²SCAN than in the RPA with G₀W₀'s edge, and 0.42 higher in HSE06 (20 and 14% of G₀W₀'s gap). DD-PBE0's and HISS's differed from the RPA's by 2 and 4% of it (root mean squares). No energy or level of this defect in an amorphous film was compared with a measurement, so those and their trends with composition are unchecked. In crystals, the enthalpies of making Zn₃N₂, GaN and InN from their metals' oxides and N₂, with O₂ given off, were compared with measured ones, at 298 K and with r²SCAN's harmonic modes. HSE06's were 8% too low (0.39 eV for each N; a root mean square), which misses our bar of 0.2 eV, DD-PBE0's 8%, r²SCAN's 6% and HISS's 3%. HSE06's changes between metals were off by 22% of the measured changes, within our bar of 50%. In crystalline ZnO, the (0/−1) level's depth under the conduction edge was compared with a measured optical threshold. HSE06's was 45% too shallow (0.95 eV), which misses our bar of 0.3 eV, r²SCAN's 72%, DD-PBE0's 30% and HISS's 27%, though a threshold can overstate a level's depth. There HSE06 puts most of the neutral form's hole on N, as is observed. The level's change between oxides is unchecked. HSE06's gap of amorphous InGaZnO₄ is 21% under measured ones, and DD-PBE0's and HISS's are 8 to 9% over."], "members": [{"member": "In:Ga:Zn = 1:0:2, cooled at 10 K/ps", "note": "Over 13 of 14 sites, with a standard error of about 0.12.", "r²SCAN": 4.95, "HSE06": 5.07, "DD-PBE0": 5.39, "HISS": 5.71, "HSE06, relaxed": 5.09}, {"member": "In:Ga:Zn = 1:1:2, cooled at 30 K/ps", "note": "Over 16 of 16 sites, with a standard error of about 0.13.", "r²SCAN": 5.51, "HSE06": 5.72, "DD-PBE0": 6.19, "HISS": 6.4, "HSE06, relaxed": 5.73}, {"member": "In:Ga:Zn = 1:3:2, cooled at 10 K/ps", "note": "Over 16 of 16 sites, with a standard error of about 0.09.", "r²SCAN": 5.7, "HSE06": 5.9, "DD-PBE0": 6.45, "HISS": 6.6, "HSE06, relaxed": 5.92}], "agreement": {"margin": 0.19, "all methods": {"on_each_member's_sign": {"agree": 3, "disagree": 0}, "on_each_pair's_order": {"agree": 2, "disagree": 0, "too_close_to_tell": 1}}, "HSE06 against r²SCAN": {"on_each_member's_sign": {"agree": 3, "disagree": 0}, "on_each_pair's_order": {"agree": 2, "disagree": 0, "too_close_to_tell": 1}, "mean_difference": 0.177, "mean_absolute_difference_as_percent_of_the_mean_size": 3.3, "mean_absolute_difference_in_changes_between_members_as_percent_of_their_mean_size": 12.0}, "DD-PBE0 against r²SCAN": {"on_each_member's_sign": {"agree": 3, "disagree": 0}, "on_each_pair's_order": {"agree": 2, "disagree": 0, "too_close_to_tell": 1}, "mean_difference": 0.623, "mean_absolute_difference_as_percent_of_the_mean_size": 11.6, "mean_absolute_difference_in_changes_between_members_as_percent_of_their_mean_size": 41.3}, "HISS against r²SCAN": {"on_each_member's_sign": {"agree": 3, "disagree": 0}, "on_each_pair's_order": {"agree": 2, "disagree": 0, "too_close_to_tell": 1}, "mean_difference": 0.85, "mean_absolute_difference_as_percent_of_the_mean_size": 15.8, "mean_absolute_difference_in_changes_between_members_as_percent_of_their_mean_size": 18.7}, "HSE06, relaxed against r²SCAN": {"on_each_member's_sign": {"agree": 3, "disagree": 0}, "on_each_pair's_order": {"agree": 2, "disagree": 0, "too_close_to_tell": 1}, "mean_difference": 0.193, "mean_absolute_difference_as_percent_of_the_mean_size": 3.6, "mean_absolute_difference_in_changes_between_members_as_percent_of_their_mean_size": 10.7}}}, {"quantity": "the mean over sites of the formation energy at charge 0, in eV", "methods_and_checks": ["Plane-wave PAW DFT in our DFT code, in periodic amorphous cells of about 72 metal atoms that a learned potential quenched and r²SCAN relaxed. r²SCAN found the structures, and the hybrids are single points there. DD-PBE0 has 1/ε∞ of exact exchange, and HISS is a double range-separated hybrid. Each site is an O that was chosen at random, apart from its cell's others. \"HSE06, relaxed\" is no single point, but has each structure converged again in HSE06. At each charge DFT relaxed starting structures about the site. Where a first round of those gave a form of the wanted sort, with an even number of electrons, a learned potential proposed more. The lowest form of that sort was taken, which needn't be the lowest in the cell. Where hops were searched, it then settled, step by step, into any lower minimum that it reaches with its charge kept, either over less than 0.2 eV or, if that minimum is no hop away, by a way no higher than its lowest hop. The film wasn't annealed about it. At −1 it's the ion N³⁻ at the chosen O's site, or within 2.5 Å of it. At 0 that N has one hole, and at +1 it's bonded to a neighbouring O, wherever the two then lie. A lone N with two holes, or one that is bonded to several O, wasn't searched. A single hole counts as trapped if two atoms have at least 0.45 of its spin in r²SCAN, by Hirshfeld's moments. r²SCAN tends to spread a hole, and to distort the film too little about it. It may find none where a hybrid would, and the hybrids' single points may bind one too weakly. That, or a missed form, would make the correlation energy U too low. A formation energy has the Fermi level at the same method's conduction edge, counts N from ½N₂ and O from ½O₂ at rest, and has Kumagai and Oba's correction for a charge's images. A level (q/q′) is the Fermi level at which those charges' lowest forms tie. Unless they say otherwise, levels are counted from the same method's conduction edge in the perfect cell, with its atoms at rest, so a positive one is in the band. The valence edge is that cell's highest filled level, and a level under it means that the holes would rather be in the band. Two charges' forms may lie at different places, and what is calculated from both then includes the energy of that move. A site that has no such form, as one that traps nothing, has no value. Two sites that lead to one form count once. The methods share their sites, so they can agree on a difference that is only the sites' scatter. At 30 sites of ten such defects in three compositions, r²SCAN's search was repeated with up to twice the starts and other random shakes. Of their 55 forms, 51 kept their energy within 0.05 eV. The other four differed by 0.3 to 0.5 eV (20 to 35% of r²SCAN's mean gap), two each way, so a search can miss a lower form. In cells four times as large, relaxed again in r²SCAN at the lower cutoff and with no new search, 55 formation energies moved by 0.13 eV, and 39 levels by 0.12 (root mean squares; both about 9% of that gap). Those of charged added O, of two holes and of two trapped electrons moved by up to 0.5. At the same structures, 16 r²SCAN levels differed in VASP by 0.04 eV, and 47 formation energies by 0.08 (root mean squares; 3 and 6% of that gap). From each method's conduction edge, 27 two-electron levels of added O, and of N, F or Cl in an O's place, lay on average 0.60 eV higher in r²SCAN than in the RPA with G₀W₀'s edge, and 0.42 higher in HSE06 (20 and 14% of G₀W₀'s gap). DD-PBE0's and HISS's differed from the RPA's by 2 and 4% of it (root mean squares). No energy or level of this defect in an amorphous film was compared with a measurement, so those and their trends with composition are unchecked. In crystals, the enthalpies of making Zn₃N₂, GaN and InN from their metals' oxides and N₂, with O₂ given off, were compared with measured ones, at 298 K and with r²SCAN's harmonic modes. HSE06's were 8% too low (0.39 eV for each N; a root mean square), which misses our bar of 0.2 eV, DD-PBE0's 8%, r²SCAN's 6% and HISS's 3%. HSE06's changes between metals were off by 22% of the measured changes, within our bar of 50%. In crystalline ZnO, the (0/−1) level's depth under the conduction edge was compared with a measured optical threshold. HSE06's was 45% too shallow (0.95 eV), which misses our bar of 0.3 eV, r²SCAN's 72%, DD-PBE0's 30% and HISS's 27%, though a threshold can overstate a level's depth. There HSE06 puts most of the neutral form's hole on N, as is observed. The level's change between oxides is unchecked. HSE06's gap of amorphous InGaZnO₄ is 21% under measured ones, and DD-PBE0's and HISS's are 8 to 9% over."], "members": [{"member": "In:Ga:Zn = 1:0:2, cooled at 10 K/ps", "note": "Over 14 of 14 sites, with a standard error of about 0.05.", "r²SCAN": 4.54, "HSE06": 4.67, "DD-PBE0": 4.68, "HISS": 4.79, "HSE06, relaxed": 4.66}, {"member": "In:Ga:Zn = 1:1:2, cooled at 30 K/ps", "note": "Over 15 of 16 sites, with a standard error of about 0.05.", "r²SCAN": 4.52, "HSE06": 4.67, "DD-PBE0": 4.69, "HISS": 4.78, "HSE06, relaxed": 4.65}, {"member": "In:Ga:Zn = 1:3:2, cooled at 10 K/ps", "note": "Over 15 of 16 sites, with a standard error of about 0.06.", "r²SCAN": 4.62, "HSE06": 4.73, "DD-PBE0": 4.75, "HISS": 4.85, "HSE06, relaxed": 4.73}], "agreement": {"margin": 0.09, "all methods": {"on_each_member's_sign": {"agree": 3, "disagree": 0}, "on_each_pair's_order": {"agree": 0, "disagree": 0, "too_close_to_tell": 3}}, "HSE06 against r²SCAN": {"on_each_member's_sign": {"agree": 3, "disagree": 0}, "on_each_pair's_order": {"agree": 0, "disagree": 0, "too_close_to_tell": 3}, "mean_difference": 0.13, "mean_absolute_difference_as_percent_of_the_mean_size": 2.9, "mean_absolute_difference_in_changes_between_members_as_percent_of_their_mean_size": null}, "DD-PBE0 against r²SCAN": {"on_each_member's_sign": {"agree": 3, "disagree": 0}, "on_each_pair's_order": {"agree": 0, "disagree": 0, "too_close_to_tell": 3}, "mean_difference": 0.147, "mean_absolute_difference_as_percent_of_the_mean_size": 3.2, "mean_absolute_difference_in_changes_between_members_as_percent_of_their_mean_size": null}, "HISS against r²SCAN": {"on_each_member's_sign": {"agree": 3, "disagree": 0}, "on_each_pair's_order": {"agree": 0, "disagree": 0, "too_close_to_tell": 3}, "mean_difference": 0.247, "mean_absolute_difference_as_percent_of_the_mean_size": 5.4, "mean_absolute_difference_in_changes_between_members_as_percent_of_their_mean_size": null}, "HSE06, relaxed against r²SCAN": {"on_each_member's_sign": {"agree": 3, "disagree": 0}, "on_each_pair's_order": {"agree": 0, "disagree": 0, "too_close_to_tell": 3}, "mean_difference": 0.12, "mean_absolute_difference_as_percent_of_the_mean_size": 2.6, "mean_absolute_difference_in_changes_between_members_as_percent_of_their_mean_size": null}}}, {"quantity": "the mean over sites of the formation energy at charge −1, in eV", "methods_and_checks": ["Plane-wave PAW DFT in our DFT code, in periodic amorphous cells of about 72 metal atoms that a learned potential quenched and r²SCAN relaxed. r²SCAN found the structures, and the hybrids are single points there. DD-PBE0 has 1/ε∞ of exact exchange, and HISS is a double range-separated hybrid. Each site is an O that was chosen at random, apart from its cell's others. \"HSE06, relaxed\" is no single point, but has each structure converged again in HSE06. At each charge DFT relaxed starting structures about the site. Where a first round of those gave a form of the wanted sort, with an even number of electrons, a learned potential proposed more. The lowest form of that sort was taken, which needn't be the lowest in the cell. Where hops were searched, it then settled, step by step, into any lower minimum that it reaches with its charge kept, either over less than 0.2 eV or, if that minimum is no hop away, by a way no higher than its lowest hop. The film wasn't annealed about it. At −1 it's the ion N³⁻ at the chosen O's site, or within 2.5 Å of it. At 0 that N has one hole, and at +1 it's bonded to a neighbouring O, wherever the two then lie. A lone N with two holes, or one that is bonded to several O, wasn't searched. A single hole counts as trapped if two atoms have at least 0.45 of its spin in r²SCAN, by Hirshfeld's moments. r²SCAN tends to spread a hole, and to distort the film too little about it. It may find none where a hybrid would, and the hybrids' single points may bind one too weakly. That, or a missed form, would make the correlation energy U too low. A formation energy has the Fermi level at the same method's conduction edge, counts N from ½N₂ and O from ½O₂ at rest, and has Kumagai and Oba's correction for a charge's images. A level (q/q′) is the Fermi level at which those charges' lowest forms tie. Unless they say otherwise, levels are counted from the same method's conduction edge in the perfect cell, with its atoms at rest, so a positive one is in the band. The valence edge is that cell's highest filled level, and a level under it means that the holes would rather be in the band. Two charges' forms may lie at different places, and what is calculated from both then includes the energy of that move. A site that has no such form, as one that traps nothing, has no value. Two sites that lead to one form count once. The methods share their sites, so they can agree on a difference that is only the sites' scatter. At 30 sites of ten such defects in three compositions, r²SCAN's search was repeated with up to twice the starts and other random shakes. Of their 55 forms, 51 kept their energy within 0.05 eV. The other four differed by 0.3 to 0.5 eV (20 to 35% of r²SCAN's mean gap), two each way, so a search can miss a lower form. In cells four times as large, relaxed again in r²SCAN at the lower cutoff and with no new search, 55 formation energies moved by 0.13 eV, and 39 levels by 0.12 (root mean squares; both about 9% of that gap). Those of charged added O, of two holes and of two trapped electrons moved by up to 0.5. At the same structures, 16 r²SCAN levels differed in VASP by 0.04 eV, and 47 formation energies by 0.08 (root mean squares; 3 and 6% of that gap). From each method's conduction edge, 27 two-electron levels of added O, and of N, F or Cl in an O's place, lay on average 0.60 eV higher in r²SCAN than in the RPA with G₀W₀'s edge, and 0.42 higher in HSE06 (20 and 14% of G₀W₀'s gap). DD-PBE0's and HISS's differed from the RPA's by 2 and 4% of it (root mean squares). No energy or level of this defect in an amorphous film was compared with a measurement, so those and their trends with composition are unchecked. In crystals, the enthalpies of making Zn₃N₂, GaN and InN from their metals' oxides and N₂, with O₂ given off, were compared with measured ones, at 298 K and with r²SCAN's harmonic modes. HSE06's were 8% too low (0.39 eV for each N; a root mean square), which misses our bar of 0.2 eV, DD-PBE0's 8%, r²SCAN's 6% and HISS's 3%. HSE06's changes between metals were off by 22% of the measured changes, within our bar of 50%. In crystalline ZnO, the (0/−1) level's depth under the conduction edge was compared with a measured optical threshold. HSE06's was 45% too shallow (0.95 eV), which misses our bar of 0.3 eV, r²SCAN's 72%, DD-PBE0's 30% and HISS's 27%, though a threshold can overstate a level's depth. There HSE06 puts most of the neutral form's hole on N, as is observed. The level's change between oxides is unchecked. HSE06's gap of amorphous InGaZnO₄ is 21% under measured ones, and DD-PBE0's and HISS's are 8 to 9% over."], "members": [{"member": "In:Ga:Zn = 1:0:2, cooled at 10 K/ps", "note": "Over 14 of 14 sites, with a standard error of about 0.07.", "r²SCAN": 4.28, "HSE06": 4.08, "DD-PBE0": 3.79, "HISS": 3.91, "HSE06, relaxed": 4.05}, {"member": "In:Ga:Zn = 1:1:2, cooled at 30 K/ps", "note": "Over 16 of 16 sites, with a standard error of about 0.07.", "r²SCAN": 3.86, "HSE06": 3.63, "DD-PBE0": 3.25, "HISS": 3.47, "HSE06, relaxed": 3.6}, {"member": "In:Ga:Zn = 1:3:2, cooled at 10 K/ps", "note": "Over 15 of 16 sites, with a standard error of about 0.07.", "r²SCAN": 3.78, "HSE06": 3.54, "DD-PBE0": 3.11, "HISS": 3.37, "HSE06, relaxed": 3.5}], "agreement": {"margin": 0.11, "all methods": {"on_each_member's_sign": {"agree": 3, "disagree": 0}, "on_each_pair's_order": {"agree": 2, "disagree": 0, "too_close_to_tell": 1}}, "HSE06 against r²SCAN": {"on_each_member's_sign": {"agree": 3, "disagree": 0}, "on_each_pair's_order": {"agree": 2, "disagree": 0, "too_close_to_tell": 1}, "mean_difference": -0.223, "mean_absolute_difference_as_percent_of_the_mean_size": 5.6, "mean_absolute_difference_in_changes_between_members_as_percent_of_their_mean_size": 8.0}, "DD-PBE0 against r²SCAN": {"on_each_member's_sign": {"agree": 3, "disagree": 0}, "on_each_pair's_order": {"agree": 2, "disagree": 0, "too_close_to_tell": 1}, "mean_difference": -0.59, "mean_absolute_difference_as_percent_of_the_mean_size": 14.8, "mean_absolute_difference_in_changes_between_members_as_percent_of_their_mean_size": 36.0}, "HISS against r²SCAN": {"on_each_member's_sign": {"agree": 3, "disagree": 0}, "on_each_pair's_order": {"agree": 2, "disagree": 0, "too_close_to_tell": 1}, "mean_difference": -0.39, "mean_absolute_difference_as_percent_of_the_mean_size": 9.8, "mean_absolute_difference_in_changes_between_members_as_percent_of_their_mean_size": 8.0}, "HSE06, relaxed against r²SCAN": {"on_each_member's_sign": {"agree": 3, "disagree": 0}, "on_each_pair's_order": {"agree": 2, "disagree": 0, "too_close_to_tell": 1}, "mean_difference": -0.257, "mean_absolute_difference_as_percent_of_the_mean_size": 6.5, "mean_absolute_difference_in_changes_between_members_as_percent_of_their_mean_size": 10.0}}}, {"quantity": "the mean over sites of the energy of filling the same site's vacancy from ½N₂, from charge 0 to −1, with electrons at the conduction edge, in eV", "methods_and_checks": ["Plane-wave PAW DFT in our DFT code, in periodic amorphous cells of about 72 metal atoms that a learned potential quenched and r²SCAN relaxed. r²SCAN found the structures, and the hybrids are single points there. DD-PBE0 has 1/ε∞ of exact exchange, and HISS is a double range-separated hybrid. Each site is an O that was chosen at random, apart from its cell's others. \"HSE06, relaxed\" is no single point, but has each structure converged again in HSE06. At each charge DFT relaxed starting structures about the site. Where a first round of those gave a form of the wanted sort, with an even number of electrons, a learned potential proposed more. The lowest form of that sort was taken, which needn't be the lowest in the cell. Where hops were searched, it then settled, step by step, into any lower minimum that it reaches with its charge kept, either over less than 0.2 eV or, if that minimum is no hop away, by a way no higher than its lowest hop. The film wasn't annealed about it. At −1 it's the ion N³⁻ at the chosen O's site, or within 2.5 Å of it. At 0 that N has one hole, and at +1 it's bonded to a neighbouring O, wherever the two then lie. A lone N with two holes, or one that is bonded to several O, wasn't searched. A single hole counts as trapped if two atoms have at least 0.45 of its spin in r²SCAN, by Hirshfeld's moments. r²SCAN tends to spread a hole, and to distort the film too little about it. It may find none where a hybrid would, and the hybrids' single points may bind one too weakly. That, or a missed form, would make the correlation energy U too low. A formation energy has the Fermi level at the same method's conduction edge, counts N from ½N₂ and O from ½O₂ at rest, and has Kumagai and Oba's correction for a charge's images. A level (q/q′) is the Fermi level at which those charges' lowest forms tie. Unless they say otherwise, levels are counted from the same method's conduction edge in the perfect cell, with its atoms at rest, so a positive one is in the band. The valence edge is that cell's highest filled level, and a level under it means that the holes would rather be in the band. Two charges' forms may lie at different places, and what is calculated from both then includes the energy of that move. A site that has no such form, as one that traps nothing, has no value. Two sites that lead to one form count once. The methods share their sites, so they can agree on a difference that is only the sites' scatter. At 30 sites of ten such defects in three compositions, r²SCAN's search was repeated with up to twice the starts and other random shakes. Of their 55 forms, 51 kept their energy within 0.05 eV. The other four differed by 0.3 to 0.5 eV (20 to 35% of r²SCAN's mean gap), two each way, so a search can miss a lower form. In cells four times as large, relaxed again in r²SCAN at the lower cutoff and with no new search, 55 formation energies moved by 0.13 eV, and 39 levels by 0.12 (root mean squares; both about 9% of that gap). Those of charged added O, of two holes and of two trapped electrons moved by up to 0.5. At the same structures, 16 r²SCAN levels differed in VASP by 0.04 eV, and 47 formation energies by 0.08 (root mean squares; 3 and 6% of that gap). From each method's conduction edge, 27 two-electron levels of added O, and of N, F or Cl in an O's place, lay on average 0.60 eV higher in r²SCAN than in the RPA with G₀W₀'s edge, and 0.42 higher in HSE06 (20 and 14% of G₀W₀'s gap). DD-PBE0's and HISS's differed from the RPA's by 2 and 4% of it (root mean squares). No energy or level of this defect in an amorphous film was compared with a measurement, so those and their trends with composition are unchecked. In crystals, the enthalpies of making Zn₃N₂, GaN and InN from their metals' oxides and N₂, with O₂ given off, were compared with measured ones, at 298 K and with r²SCAN's harmonic modes. HSE06's were 8% too low (0.39 eV for each N; a root mean square), which misses our bar of 0.2 eV, DD-PBE0's 8%, r²SCAN's 6% and HISS's 3%. HSE06's changes between metals were off by 22% of the measured changes, within our bar of 50%. In crystalline ZnO, the (0/−1) level's depth under the conduction edge was compared with a measured optical threshold. HSE06's was 45% too shallow (0.95 eV), which misses our bar of 0.3 eV, r²SCAN's 72%, DD-PBE0's 30% and HISS's 27%, though a threshold can overstate a level's depth. There HSE06 puts most of the neutral form's hole on N, as is observed. The level's change between oxides is unchecked. HSE06's gap of amorphous InGaZnO₄ is 21% under measured ones, and DD-PBE0's and HISS's are 8 to 9% over."], "members": [{"member": "In:Ga:Zn = 1:0:2, cooled at 10 K/ps", "note": "Over 11 of 14 sites, with a standard error of about 0.11. Those that have it needn't be typical.", "r²SCAN": 1.09, "HSE06": 1.1, "DD-PBE0": 0.8, "HISS": 0.5, "HSE06, relaxed": 1.07}, {"member": "In:Ga:Zn = 1:1:2, cooled at 30 K/ps", "note": "Over 13 of 16 sites, with a standard error of about 0.14.", "r²SCAN": 0.35, "HSE06": 0.27, "DD-PBE0": -0.19, "HISS": -0.38, "HSE06, relaxed": 0.24}, {"member": "In:Ga:Zn = 1:3:2, cooled at 10 K/ps", "note": "Over 13 of 16 sites, with a standard error of about 0.16.", "r²SCAN": 0.03, "HSE06": -0.05, "DD-PBE0": -0.57, "HISS": -0.63, "HSE06, relaxed": -0.09}], "agreement": {"margin": 0.23, "all methods": {"on_each_member's_sign": {"agree": 1, "disagree": 1, "too_close_to_tell": 1}, "on_each_pair's_order": {"agree": 3, "disagree": 0}}, "HSE06 against r²SCAN": {"on_each_member's_sign": {"agree": 2, "disagree": 0, "too_close_to_tell": 1}, "on_each_pair's_order": {"agree": 3, "disagree": 0}, "mean_difference": -0.05, "mean_absolute_difference_as_percent_of_the_mean_size": 11.6, "mean_absolute_difference_in_changes_between_members_as_percent_of_their_mean_size": 8.5}, "DD-PBE0 against r²SCAN": {"on_each_member's_sign": {"agree": 1, "disagree": 0, "too_close_to_tell": 2}, "on_each_pair's_order": {"agree": 3, "disagree": 0}, "mean_difference": -0.477, "mean_absolute_difference_as_percent_of_the_mean_size": 97.3, "mean_absolute_difference_in_changes_between_members_as_percent_of_their_mean_size": 29.2}, "HISS against r²SCAN": {"on_each_member's_sign": {"agree": 1, "disagree": 1, "too_close_to_tell": 1}, "on_each_pair's_order": {"agree": 3, "disagree": 0}, "mean_difference": -0.66, "mean_absolute_difference_as_percent_of_the_mean_size": 134.7, "mean_absolute_difference_in_changes_between_members_as_percent_of_their_mean_size": 13.2}, "HSE06, relaxed against r²SCAN": {"on_each_member's_sign": {"agree": 2, "disagree": 0, "too_close_to_tell": 1}, "on_each_pair's_order": {"agree": 3, "disagree": 0}, "mean_difference": -0.0833, "mean_absolute_difference_as_percent_of_the_mean_size": 17.0, "mean_absolute_difference_in_changes_between_members_as_percent_of_their_mean_size": 9.4}}}, {"quantity": "the mean over sites of the energy of filling the same site's vacancy from ½N₂, from charge +2 to −1, with electrons at the conduction edge, in eV", "methods_and_checks": ["Plane-wave PAW DFT in our DFT code, in periodic amorphous cells of about 72 metal atoms that a learned potential quenched and r²SCAN relaxed. r²SCAN found the structures, and the hybrids are single points there. DD-PBE0 has 1/ε∞ of exact exchange, and HISS is a double range-separated hybrid. Each site is an O that was chosen at random, apart from its cell's others. \"HSE06, relaxed\" is no single point, but has each structure converged again in HSE06. At each charge DFT relaxed starting structures about the site. Where a first round of those gave a form of the wanted sort, with an even number of electrons, a learned potential proposed more. The lowest form of that sort was taken, which needn't be the lowest in the cell. Where hops were searched, it then settled, step by step, into any lower minimum that it reaches with its charge kept, either over less than 0.2 eV or, if that minimum is no hop away, by a way no higher than its lowest hop. The film wasn't annealed about it. At −1 it's the ion N³⁻ at the chosen O's site, or within 2.5 Å of it. At 0 that N has one hole, and at +1 it's bonded to a neighbouring O, wherever the two then lie. A lone N with two holes, or one that is bonded to several O, wasn't searched. A single hole counts as trapped if two atoms have at least 0.45 of its spin in r²SCAN, by Hirshfeld's moments. r²SCAN tends to spread a hole, and to distort the film too little about it. It may find none where a hybrid would, and the hybrids' single points may bind one too weakly. That, or a missed form, would make the correlation energy U too low. A formation energy has the Fermi level at the same method's conduction edge, counts N from ½N₂ and O from ½O₂ at rest, and has Kumagai and Oba's correction for a charge's images. A level (q/q′) is the Fermi level at which those charges' lowest forms tie. Unless they say otherwise, levels are counted from the same method's conduction edge in the perfect cell, with its atoms at rest, so a positive one is in the band. The valence edge is that cell's highest filled level, and a level under it means that the holes would rather be in the band. Two charges' forms may lie at different places, and what is calculated from both then includes the energy of that move. A site that has no such form, as one that traps nothing, has no value. Two sites that lead to one form count once. The methods share their sites, so they can agree on a difference that is only the sites' scatter. At 30 sites of ten such defects in three compositions, r²SCAN's search was repeated with up to twice the starts and other random shakes. Of their 55 forms, 51 kept their energy within 0.05 eV. The other four differed by 0.3 to 0.5 eV (20 to 35% of r²SCAN's mean gap), two each way, so a search can miss a lower form. In cells four times as large, relaxed again in r²SCAN at the lower cutoff and with no new search, 55 formation energies moved by 0.13 eV, and 39 levels by 0.12 (root mean squares; both about 9% of that gap). Those of charged added O, of two holes and of two trapped electrons moved by up to 0.5. At the same structures, 16 r²SCAN levels differed in VASP by 0.04 eV, and 47 formation energies by 0.08 (root mean squares; 3 and 6% of that gap). From each method's conduction edge, 27 two-electron levels of added O, and of N, F or Cl in an O's place, lay on average 0.60 eV higher in r²SCAN than in the RPA with G₀W₀'s edge, and 0.42 higher in HSE06 (20 and 14% of G₀W₀'s gap). DD-PBE0's and HISS's differed from the RPA's by 2 and 4% of it (root mean squares). No energy or level of this defect in an amorphous film was compared with a measurement, so those and their trends with composition are unchecked. In crystals, the enthalpies of making Zn₃N₂, GaN and InN from their metals' oxides and N₂, with O₂ given off, were compared with measured ones, at 298 K and with r²SCAN's harmonic modes. HSE06's were 8% too low (0.39 eV for each N; a root mean square), which misses our bar of 0.2 eV, DD-PBE0's 8%, r²SCAN's 6% and HISS's 3%. HSE06's changes between metals were off by 22% of the measured changes, within our bar of 50%. In crystalline ZnO, the (0/−1) level's depth under the conduction edge was compared with a measured optical threshold. HSE06's was 45% too shallow (0.95 eV), which misses our bar of 0.3 eV, r²SCAN's 72%, DD-PBE0's 30% and HISS's 27%, though a threshold can overstate a level's depth. There HSE06 puts most of the neutral form's hole on N, as is observed. The level's change between oxides is unchecked. HSE06's gap of amorphous InGaZnO₄ is 21% under measured ones, and DD-PBE0's and HISS's are 8 to 9% over."], "members": [{"member": "In:Ga:Zn = 1:0:2, cooled at 10 K/ps", "note": "Over 11 of 14 sites, with a standard error of about 0.32. Those that have it needn't be typical.", "r²SCAN": 1.64, "HSE06": 1.29, "DD-PBE0": 0.39, "HISS": 0.09, "HSE06, relaxed": 1.21}, {"member": "In:Ga:Zn = 1:1:2, cooled at 30 K/ps", "note": "Over 13 of 16 sites, with a standard error of about 0.16.", "r²SCAN": 0.33, "HSE06": -0.18, "DD-PBE0": -1.46, "HISS": -1.43, "HSE06, relaxed": -0.26}, {"member": "In:Ga:Zn = 1:3:2, cooled at 10 K/ps", "note": "Over 13 of 16 sites, with a standard error of about 0.17.", "r²SCAN": -0.28, "HSE06": -0.9, "DD-PBE0": -2.36, "HISS": -2.22, "HSE06, relaxed": -1.01}], "agreement": {"margin": 0.45, "all methods": {"on_each_member's_sign": {"agree": 0, "disagree": 0, "too_close_to_tell": 3}, "on_each_pair's_order": {"agree": 3, "disagree": 0}}, "HSE06 against r²SCAN": {"on_each_member's_sign": {"agree": 1, "disagree": 0, "too_close_to_tell": 2}, "on_each_pair's_order": {"agree": 3, "disagree": 0}, "mean_difference": -0.493, "mean_absolute_difference_as_percent_of_the_mean_size": 65.8, "mean_absolute_difference_in_changes_between_members_as_percent_of_their_mean_size": 14.1}, "DD-PBE0 against r²SCAN": {"on_each_member's_sign": {"agree": 0, "disagree": 0, "too_close_to_tell": 3}, "on_each_pair's_order": {"agree": 3, "disagree": 0}, "mean_difference": -1.71, "mean_absolute_difference_as_percent_of_the_mean_size": 227.6, "mean_absolute_difference_in_changes_between_members_as_percent_of_their_mean_size": 43.2}, "HISS against r²SCAN": {"on_each_member's_sign": {"agree": 0, "disagree": 0, "too_close_to_tell": 3}, "on_each_pair's_order": {"agree": 3, "disagree": 0}, "mean_difference": -1.75, "mean_absolute_difference_as_percent_of_the_mean_size": 233.3, "mean_absolute_difference_in_changes_between_members_as_percent_of_their_mean_size": 20.3}, "HSE06, relaxed against r²SCAN": {"on_each_member's_sign": {"agree": 1, "disagree": 0, "too_close_to_tell": 2}, "on_each_pair's_order": {"agree": 3, "disagree": 0}, "mean_difference": -0.583, "mean_absolute_difference_as_percent_of_the_mean_size": 77.8, "mean_absolute_difference_in_changes_between_members_as_percent_of_their_mean_size": 15.6}}}]}